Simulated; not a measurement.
{"material": "amorphous Ga₅₀Zn₂₇In₂₃ oxide", "nominal_atomic_percent": {"Ga": 21.14, "In": 9.73, "O": 57.72, "Zn": 11.42}, "how_its_cells_were_made": "The learned potential PET-MAD-S 1.6 cooled 6 melts of about 101 atoms (starting temperature 3300 to 3600 K) at 72 to 80 K/ps, with its pressure corrected to DFT's, to 45% of their starting temperature, and then to 300 K in a few ps. VASP, in r²SCAN+rVV10 without spin, then relaxed each glass's atoms and volume at 0 K. Springs kept the hot anions from pairing. So fast a quench leaves more disorder than a real glass has, and the composition may really crystallise or unmix.", "cell": "Number 3 of 6. One cell's values scatter about the glass's.", "atoms_in_the_cell": {"Ga": 22, "In": 10, "O": 59, "Zn": 11}, "structure": {"method": "A learned potential's quench, last relaxed in r²SCAN+rVV10 by our DFT code.", "cubic_cell_side_angstrom": 10.774, "positions_angstrom": {"Ga": [[7.97, 1.37, 4.2], [8.45, 1.25, 1.42], [2.78, 9.45, 1.93], [0.01, 2.43, 5.07], [6.58, 7.74, 5.47], [0.68, 5.54, 5.26], [4.43, 9.79, 4.32], [3.28, 8.57, 7.17], [10.11, 4.3, 7.76], [8.69, 9.45, 9.19], [8.42, 1.78, 7.09], [8.32, 6.51, 8.11], [1.48, 4.44, 10.53], [4.89, 4.11, 0.39], [4.9, 2.09, 3.06], [6.57, 0.87, 9.89], [2.8, 4.66, 2.92], [1.86, 6.33, 8.32], [9.87, 9.48, 1.11], [3.36, 2.1, 5.38], [1.53, 10.33, 4.95], [9.44, 9.47, 4.39]], "In": [[3.4, 1.51, 10.53], [7.59, 4.47, 5.56], [0.47, 7.02, 1.98], [4.03, 5.44, 5.7], [10.29, 4.12, 2.14], [5.93, 10.69, 7.0], [6.51, 9.31, 1.59], [10.56, 1.58, 9.83], [5.11, 3.14, 7.76], [5.43, 6.69, 8.82]], "O": [[9.86, 8.65, 2.76], [5.04, 1.63, 9.25], [4.66, 1.43, 6.54], [9.0, 4.99, 9.13], [9.77, 0.57, 4.13], [6.7, 6.93, 7.11], [4.88, 2.33, 1.25], [3.2, 3.56, 6.67], [2.38, 5.61, 4.45], [8.0, 1.85, 10.53], [10.3, 10.4, 9.21], [4.55, 9.33, 2.56], [7.52, 0.18, 2.62], [7.0, 7.39, 2.02], [1.06, 4.51, 8.6], [4.02, 0.8, 4.03], [10.2, 0.57, 1.12], [9.44, 5.94, 1.44], [9.06, 5.45, 6.64], [7.23, 2.85, 7.96], [7.7, 0.54, 5.93], [8.77, 2.7, 2.49], [4.64, 7.63, 10.49], [9.25, 8.12, 8.08], [0.12, 9.33, 5.51], [0.66, 2.83, 3.38], [0.46, 3.88, 6.11], [0.1, 3.27, 0.24], [6.77, 4.46, 0.7], [8.24, 8.12, 4.77], [1.57, 1.32, 5.57], [3.61, 6.68, 7.46], [1.78, 8.49, 8.24], [8.88, 2.73, 5.37], [10.45, 5.87, 3.78], [8.26, 9.51, 0.24], [0.36, 8.44, 0.37], [4.29, 5.3, 1.85], [2.01, 6.22, 10.14], [2.75, 10.26, 0.22], [5.3, 4.62, 9.33], [5.13, 6.91, 4.63], [3.01, 9.33, 5.5], [7.36, 5.31, 3.7], [1.46, 5.03, 1.71], [2.41, 7.69, 2.15], [6.51, 2.52, 3.84], [9.97, 2.36, 7.93], [1.8, 1.5, 9.14], [0.88, 6.57, 6.76], [3.69, 3.31, 3.86], [7.41, 10.67, 8.53], [5.84, 9.43, 5.37], [4.67, 9.32, 8.07], [3.11, 3.58, 10.65], [5.69, 4.41, 6.21], [1.66, 10.39, 3.08], [5.63, 10.5, 0.19], [7.32, 7.09, 9.62]], "Zn": [[5.67, 6.3, 2.89], [1.21, 9.52, 9.78], [3.32, 6.76, 0.72], [0.45, 1.06, 2.68], [7.6, 3.79, 9.73], [8.64, 6.8, 3.27], [1.81, 2.84, 7.77], [4.36, 9.43, 9.98], [0.08, 8.33, 7.11], [7.18, 3.83, 2.46], [7.8, 6.3, 0.49]]}}, "density": {"method": "The volume that VASP's r²SCAN+rVV10 gave after the learned potential's quench.", "known_error": "It was 4% from the measured density (root mean square) in 45 oxide glasses and dense films.", "g_per_cm3": 5.77}, "thermal_conductivity": {"method": "Calculated by the harmonic theory of Allen and Feldman, in r²SCAN+rVV10 without spin, by our plane-wave PAW DFT code. That relaxed the cell's atoms again at its volume, to 0.003 eV/Å, and found its force constants by perturbation theory, at 500 eV and Γ. They were interpolated to 4×4×4 wavevectors, with the long-ranged forces of the Born charges. A mode's diffusivity sums its couplings to the others by the heat flux, and we gave that sum's delta function a Gaussian's standard deviation of 0.99 meV, which is four spacings of the lower half of the modes. The modes have Bose–Einstein statistics, and the structure is frozen at every temperature. Anharmonicity, the long free paths of sound waves, any electrons' heat and a film's interfaces are left out.", "known_error": "It usually reads low, and it failed its check on films. For about 55 bulk oxide glasses at room temperature, it gave a median 0.8 of the measured value, and 0.65 to 1.1 for eight in ten. About a quarter of those were measured as diffusivities, which we multiplied by our own heat capacities. For 19 oxide and nitride films the median was 0.8 too, but that range was 0.5 to 1.6, and it predicted the changes between one laboratory's films no better than assuming none. In–Zn and In–Ga–Zn oxides read 0.45 to 0.75, and no oxide of Hf or Zr could be checked. Other temperatures are nearly unchecked, and the cold values can be much lower still, as Si₃N₄'s was at 100 K.", "at_300_k_w_per_m_k": 0.827, "along_x_y_and_z_at_300_k_w_per_m_k": [0.825, 0.784, 0.871], "by_temperature_w_per_m_k": {"100 K": 0.486, "150 K": 0.625, "200 K": 0.718, "250 K": 0.782, "300 K": 0.827, "400 K": 0.882, "500 K": 0.912, "600 K": 0.931}}, "dielectric_response": {"method": "Perturbation theory in r²SCAN+rVV10 by our DFT code, on a shifted 2×2×2 mesh, with the ions' part from the harmonic modes at Γ. One soft mode can dominate that part in a cell.", "known_error": "These weren't themselves checked against measurements. In 356 oxide cells both constants were a median 2% above those of a method in VASP, whose static constant erred by about 25% against measured oxides. That one was 1.6 to 1.8 times too high for five of nine films with much La or Zr, and only 0.4 to 0.6 of the four highest measured constants, those of Nb₂O₅, SrTa₂O₆, LaLuO₃ and a bismuth borate.", "electronic_dielectric_constant": 3.94, "static_dielectric_constant": 16.1, "mean_born_charges_e": {"Ga": 2.92, "In": 3.23, "O": -2.04, "Zn": 2.14}}, "run_times": ["r²SCAN+rVV10 relaxation, perturbation theory with a field and Allen–Feldman sums in our DFT code (102 atoms): 652 s on 16 vCPUs (AMD EPYC)."]}